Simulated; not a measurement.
{"formula": "K2TlMoF6", "space_group": "P2_1/c", "property": "band gap", "method": {"name": "HSE06, without phonons or spin–orbit coupling", "program": "dft", "known_error": "In our one test on a magnet of a 4d or 5d metal HSE06's gap was about 2 eV wider than the measured one, and in 44 magnetic insulators of 3d metals it missed by 0.7 eV on average."}, "notes": ["The least direct gap is taken within one spin.", "Spin–orbit coupling, which is left out, may narrow this gap.", "In our tests on 202 insulators with thallium, it took 0.15 eV off the gap in the median, and up to 1.0.", "Excitations within a partly filled d shell can absorb light far below this gap.", "An atomic sphere holds only a third to three quarters of a 4d or 5d ion's spin.", "Coordinates of k are in the reciprocal axes of the conventional cell.", "The remaining notes are on the crystal's structure and ground state.", "The gap in r²SCAN+U may be too narrow, but a U on Mo or W can also open a gap in a crystal that is really a metal.", "r²SCAN+U can choose the wrong magnetic order, or give one to a crystal that really has none."], "caution": "The crystal's structure or ground state is in some doubt; see the notes after the results.", "structure": {"cell": {"a": 6.229, "b": 6.63, "c": 10.669, "beta": 124.08}, "sites": [["K", "4e", 0.2218, 0.0531, 0.7402], ["Tl", "2a", 0, 0, 0], ["Mo", "2d", 0.5, 0, 0.5], ["F", "4e", 0.1847, 0.1652, 0.4583], ["F", "4e", 0.2586, 0.7493, 0.4138], ["F", "4e", 0.4102, 0.0777, 0.2878]], "relaxed_in": "r²SCAN+U (U = 2.7 eV on Mo)", "starting_structure": "a calculated one from the Alexandria database"}, "values": {"band_gap_eV": 3.71, "gap_type": "indirect", "valence_top_at": "Γ", "conduction_bottom_at": "zone-boundary point k = (0.5, 0, 0)", "least_direct_gap_eV": 3.81, "least_direct_gap_at": "zone-boundary point k = (0.5, 0, 0)", "band_gap_with_spin_orbit_eV": null, "sizes_of_the_largest_moments_within_atomic_spheres_μB": {"Mo": 1.75}}, "ground_state": {"method": "r²SCAN+U", "program": "dft", "energy_above_hull_meV_per_atom": 10, "band_gap_eV": 3.68, "band_gap_with_spin_orbit_eV": 3.32, "magnetic_order": "ferromagnetic", "kind_of_order_is_decided_in_this_method": false}, "notes_on_the_results": {"notes": ["Both edges belong to the majority spin.", "HSE06 with spin–orbit coupling isn't set up here for magnets. The change that the coupling makes in r²SCAN+U would leave a gap of 3.34 eV, but what it does to this partly filled shell there needn't hold in HSE06.", "The remaining notes are on the crystal's structure and ground state.", "The magnetic order is undecided, since the lowest states are too close to rank with confidence.", "The gap depends on the order: in r²SCAN+U and on the same k-points, another state, with opposed spins and no net moment, has a gap that is 0.12 eV wider."]}, "run_times": {"this_property": ["HSE06 single point with band energies (20 atoms, 18 k-points, bands at 8 k-points, spin-polarised): 36 s on 16 vCPUs (Intel Xeon).", "PBEsol+U single point (20 atoms, 8 k-points, spin-polarised): 12 s on 4 vCPUs (Intel Xeon).", "HSE06 single point (20 atoms, 18 k-points, spin-polarised): 47 s on 16 vCPUs (Intel Xeon).", "Together these used 23 vCPU-minutes."]}}